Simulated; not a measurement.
{"formula": "InGa3O6", "space_group": "Cm", "property": "Seebeck coefficient against doping and temperature", "of": {"carriers": "holes"}, "method": {"name": "Boltzmann equation at a constant relaxation time, on r²SCAN's bands with spin–orbit coupling", "program": "The DFT code and BoltzTraP2 26.3.1"}, "notes": ["BoltzTraP2 interpolated the bands from 358 k-points that symmetry leaves distinct, and misses further points near the edges by about 1 meV.", "Each mass is that of one parabolic band with as many holes and the same conductivity or Seebeck coefficient.", "While one sign of carrier conducts, the coefficient depends on how the relaxation time changes with energy, and not on its length. The second set of values has scattering in proportion to the density of states, which in doped crystals missed measurements by more, nearly always falling short, and sometimes had the wrong sign.", "Doping only moves the Fermi level in the static crystal's bands, which is crude at 10²¹ per cm³. Phonon drag and polarons are left out, and whether the crystal can be so doped or so heated isn't calculated.", "The remaining notes are on the crystal's structure and ground state.", "The gap of an oxide of Zn, Cd, In or tetravalent Sn in r²SCAN is often half the real one."], "caution": "Some of these results are doubtful; see the notes after them.", "values": {"net_doping_per_cm3": [1e+18, 1e+19, 1e+20, 1e+21], "seebeck_coefficient_microvolt_per_K": {"300 K": [707, 509, 311, 117], "600 K": [772, 574, 375, 180], "900 K": [816, 617, 419, 224]}, "seebeck_coefficient_with_scattering_by_density_of_states_microvolt_per_K": {"300 K": [695, 497, 299, 105], "600 K": [743, 544, 346, 144], "900 K": [776, 578, 379, 180]}, "seebeck_coefficient_by_axis_microvolt_per_K": {"best conducting": {"300 K": [706, 508, 310, 116], "600 K": [767, 568, 370, 174], "900 K": [805, 607, 408, 211]}, "second": {"300 K": [717, 519, 322, 135], "600 K": [820, 622, 424, 237], "900 K": [890, 692, 494, 302]}, "third": {"300 K": [704, 506, 316, 223], "600 K": [903, 705, 508, 316], "900 K": [934, 736, 537, 336]}}, "conductivity_over_relaxation_time_1e18_per_ohm_m_s": {"300 K": [0.015, 0.15, 1.5, 14], "600 K": [0.012, 0.12, 1.2, 11], "900 K": [0.0093, 0.093, 0.92, 8.5]}, "conductivity_over_relaxation_time_by_axis_1e18_per_ohm_m_s": {"best conducting": {"300 K": [0.042, 0.42, 4.2, 40], "600 K": [0.034, 0.34, 3.4, 31], "900 K": [0.025, 0.25, 2.4, 22]}, "second": {"300 K": [0.0028, 0.028, 0.28, 2.8], "600 K": [0.0028, 0.028, 0.28, 2.8], "900 K": [0.0028, 0.028, 0.28, 2.8]}, "third": {"300 K": [0.0002, 0.002, 0.019, 0.17], "600 K": [0.00032, 0.0032, 0.033, 0.38], "900 K": [0.00044, 0.0044, 0.044, 0.47]}}, "fermi_level_below_the_valence_band_top_eV": {"300 K": [-0.16, -0.1, -0.04, 0.05], "600 K": [-0.36, -0.25, -0.12, 0.01], "900 K": [-0.6, -0.42, -0.24, -0.05]}, "conductivity_mass_in_electron_masses": {"300 K": [1.9, 1.9, 1.9, 2.0], "600 K": [2.3, 2.3, 2.3, 2.5], "900 K": [3.0, 3.0, 3.1, 3.3]}, "seebeck_mass_in_electron_masses": {"300 K": [5.2, 5.2, 5.1, 4.4], "600 K": [4.3, 4.3, 4.3, 4.0], "900 K": [4.0, 4.0, 4.0, 3.9]}, "highest_power_factor_over_relaxation_time_1e10_W_per_m_K2_s": {"300 K": 22, "600 K": 37, "900 K": 43}, "doping_at_that_power_factor_per_cm3": {"300 K": 5e+20, "600 K": 1e+21, "900 K": 1e+21}, "seebeck_coefficient_at_that_power_factor_microvolt_per_K": {"300 K": 170, "600 K": 180, "900 K": 224}, "gap_of_these_bands_eV": 2.34}, "structure": {"cell": {"a": 11.506, "b": 3.174, "c": 6.763, "beta": 109.02}, "sites": [["In", "2a", 0, 0, 0], ["Ga", "2a", 0.2506, 0, 0.656], ["Ga", "2a", 0.4943, 0, 0.5226], ["Ga", "2a", 0.7876, 0, 0.2452], ["O", "2a", 0.3602, 0, 0.9164], ["O", "2a", 0.3065, 0, 0.4133], ["O", "2a", 0.6669, 0, 0.5822], ["O", "2a", 0.6329, 0, 0.074], ["O", "2a", 0.9572, 0, 0.291], ["O", "2a", 0.9924, 0, 0.6826]], "relaxed_in": "r²SCAN", "starting_structure": "a calculated one from the Alexandria database"}, "ground_state": {"method": "r²SCAN", "program": "dft", "energy_above_hull_meV_per_atom": 96, "magnetic_order": "none"}, "notes_on_the_results": {"notes": ["The bands have a gap of 2.34 eV, against a gap of 2.34 eV without spin–orbit coupling.", "Within 0.3 eV of their top, the valence bands have maxima at the zone-boundary point k = (0.5, 0.5, −0.5) (one valley), at the zone-boundary point k = (1, 0, −0.5) (one valley, 0.16 eV lower) and at the zone-boundary point k = (1, 0, −0.5) (one valley, 0.19 eV lower). Here k is in the reciprocal axes of the conventional cell. Valleys with a barrier of under 15 meV between them count as one.", "The values without an axis are for grains of all orientations side by side. In so low a symmetry the axes are the conductivity's principal ones, which are found anew at each doping and temperature. It can conduct under 5% as well along the third as it does at best, so the coefficient there is of little use.", "The highest power factor is sought among the dopings of 10¹⁷ to 10²¹ per cm³ that give the coefficient the carriers' own sign, and leave the Fermi level within 0.5 eV of the gap. At 600 and 900 K it is still rising at one of those limits.", "The remaining notes are on the crystal's structure and ground state.", "The crystal's relaxation moved far from the starting structure."], "on_the_method": {"known_error": "In our only tests with gaps over 1 eV in r²SCAN, on three oxides and TiCoSb, whose gaps reach 2.2 eV, it fell short of all 14 measured coefficients, typically by a third."}}, "run_times": {"this_property": ["r²SCAN+SOC single point with band energies, 3 runs (10 atoms, 96 k-points): from 14 s (bands at 42 k-points) to 34 s (bands at 247 k-points) on 16 vCPUs (AMD EPYC), summing to 66 s.", "BoltzTraP2, band interpolation and Boltzmann transport (10 atoms, 14 bands, 358 irreducible k-points): 11 s on 4 vCPUs (Intel Xeon).", "BoltzTraP2, band interpolation and search for valleys (10 atoms, 14 bands, 358 irreducible k-points): 7 s on 4 vCPUs (Intel Xeon).", "Together these used 19 vCPU-minutes."]}}